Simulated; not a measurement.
{"material": "amorphous La₀.₇Sc₀.₃O₁.₀₉N₀.₂₇ on 4H-SiC", "family": "amorphous insulators on GaN and silicon carbide", "design": {"channel": "4H-SiC", "host": "La", "guest": "Sc", "share": 0.3, "nitrogen": 0.2}, "what": "one periodic stack of amorphous La₀.₇Sc₀.₃O₁.₀₉N₀.₂₇ and 4H-SiC(0001), with two interfaces", "formula": "La27Sc12C120H24N13O51Si120", "method": "Quenched from the melt with the learned potential PET-MAD, and partly relaxed in r²SCAN with the channel's inner planes held. The barriers use this stack's line-up, HSE06 edges for the channel, and dielectric-dependent PBE0 edges for the vibrating glass. The channel is two mirrored halves, whose backs are capped with hydrogen and face each other across a gap.", "check_against_measurements": {"summary": "Barriers for holes were compared with 18 photoemission values from three groups, mostly of simple oxides on GaN. A change of insulator within one group's values was 0.63 eV off, against 1.03 eV for predicting no change, but among the metal oxides alone it was hardly better than predicting no change. Barriers for electrons failed the same check (1.6 eV off, no better than no change), and oxynitrides, the interface's own dipole and the other properties are unchecked.", "properties": {"barrier for holes": {"bar": "missed, with an error in a change of 0.63 eV, where 0.5 was allowed and predicting no change gives 1.03", "least_change_taken_as_resolved": "0.65 eV"}}, "failed": {"barrier for electrons": "an error in a change of 1.63 eV, against a bar of 0.50 and 1.60 for predicting no change"}}, "known_limit": "Against 12 measured cases on GaN and SiC, ten of this method's conduction edges were within about 0.8 eV, as often high as low. MgO's was about 3 eV too low, and that of an oxide of Al and Ti 1.5 eV too high. So a change in the barrier for electrons between insulators was no better than predicting none.", "caveats": ["By our own rule, a cell is partly crystallised if its cations' strongest Bragg peak is over half a perfect crystal's. Glassy ones have 0.15 to 0.4 of it, and some lie between.", "The hybrid's gaps of these glasses can miss those of real films by about 2 eV either way. Silica's is 9.9 eV against a measured 8.9 (Afanas'ev and Stesmans, 2000), and MgO's barriers on GaN are 2.3 eV for holes and 0.1 for electrons, against a measured 1.2 and 2.8 (Supardan and colleagues, 2019)."], "quench_ps": 13.8, "partly_crystallised": false, "strongest_bragg_peak_of_the_cations": 0.308, "barriers_ev": {"electrons": 0.064, "holes": 0.595}, "r2scan_gap_at_one_k_point_ev": 0.839, "largest_force_left_ev_angstrom": 0.88, "structure_from_learned_potential": {"lattice_angstrom": [[9.228, 5.328, 0.0], [-9.228, 5.328, 0.0], [0.0, 0.0, 47.427]], "sites_fractional": [["Si", 0.0218, 0.4986, 0.5789], ["Si", 0.162, 0.8284, 0.5778], ["Si", 0.0067, 0.0035, 0.5817], ["Si", 0.1666, 0.3335, 0.5719], ["Si", 0.3323, 0.6681, 0.5728], ["Si", 0.3404, 0.1755, 0.5802], ["Si", 0.5022, 0.5091, 0.5772], ["Si", 0.6678, 0.8371, 0.5787], ["Si", 0.4934, 0.9976, 0.5799], ["Si", 0.6762, 0.3381, 0.5824], ["Si", 0.8343, 0.6705, 0.5793], ["Si", 0.8361, 0.1642, 0.5779], ["C", 0.1692, 0.6693, 0.5626], ["C", 0.3311, 0.0013, 0.5658], ["C", 0.1712, 0.168, 0.5648], ["C", 0.333, 0.5012, 0.5629], ["C", 0.5015, 0.8362, 0.5646], ["C", 0.5081, 0.3409, 0.5661], ["C", 0.6692, 0.6714, 0.5644], ["C", 0.8371, 0.9996, 0.5653], ["C", 0.6658, 0.1653, 0.5668], ["C", 0.8446, 0.5032, 0.5675], ["C", 1.0, 0.8355, 0.5652], ["C", 0.9986, 0.3289, 0.5626], ["Si", 0.1663, 0.6673, 0.5237], ["Si", 0.3331, 0.0007, 0.5256], ["Si", 0.167, 0.1658, 0.5247], ["Si", 0.3334, 0.5, 0.5232], ["Si", 0.5004, 0.8345, 0.5245], ["Si", 0.5023, 0.3346, 0.5258], ["Si", 0.668, 0.6677, 0.5249], ["Si", 0.8343, 0.9994, 0.5255], ["Si", 0.6659, 0.1666, 0.526], ["Si", 0.8353, 0.5005, 0.5263], ["Si", 0.9995, 0.8339, 0.5255], ["Si", 0.9987, 0.3322, 0.5236], ["C", 0.1667, 0.5, 0.5116], ["C", 0.3333, 0.8333, 0.5116], ["C", 0.1667, 1.0, 0.5116], ["C", 0.3333, 0.3333, 0.5116], ["C", 0.5, 0.6667, 0.5116], ["C", 0.5, 0.1667, 0.5116], ["C", 0.6667, 0.5, 0.5116], ["C", 0.8333, 0.8333, 0.5116], ["C", 0.6667, 1.0, 0.5116], ["C", 0.8333, 0.3333, 0.5116], ["C", 0.0, 0.6667, 0.5116], ["C", 0.0, 0.1667, 0.5116], ["Si", 0.1667, 0.5, 0.4716], ["Si", 0.3333, 0.8333, 0.4716], ["Si", 0.1667, 1.0, 0.4716], ["Si", 0.3333, 0.3333, 0.4716], ["Si", 0.5, 0.6667, 0.4716], ["Si", 0.5, 0.1667, 0.4716], ["Si", 0.6667, 0.5, 0.4716], ["Si", 0.8333, 0.8333, 0.4716], ["Si", 0.6667, 1.0, 0.4716], ["Si", 0.8333, 0.3333, 0.4716], ["Si", 0.0, 0.6667, 0.4716], ["Si", 0.0, 0.1667, 0.4716], ["C", 0.1667, 0.6667, 0.4583], ["C", 0.3333, 0.0, 0.4583], ["C", 0.1667, 0.1667, 0.4583], ["C", 0.3333, 0.5, 0.4583], ["C", 0.5, 0.8333, 0.4583], ["C", 0.5, 0.3333, 0.4583], ["C", 0.6667, 0.6667, 0.4583], ["C", 0.8333, 0.0, 0.4583], ["C", 0.6667, 0.1667, 0.4583], ["C", 0.8333, 0.5, 0.4583], ["C", 0.0, 0.8333, 0.4583], ["C", 0.0, 0.3333, 0.4583], ["Si", 0.1667, 0.6667, 0.4185], ["Si", 0.3333, 0.0, 0.4185], ["Si", 0.1667, 0.1667, 0.4185], ["Si", 0.3333, 0.5, 0.4185], ["Si", 0.5, 0.8333, 0.4185], ["Si", 0.5, 0.3333, 0.4185], ["Si", 0.6667, 0.6667, 0.4185], ["Si", 0.8333, 0.0, 0.4185], ["Si", 0.6667, 0.1667, 0.4185], ["Si", 0.8333, 0.5, 0.4185], ["Si", 0.0, 0.8333, 0.4185], ["Si", 0.0, 0.3333, 0.4185], ["C", 1.0, 0.5, 0.4054], ["C", 0.1667, 0.8333, 0.4054], ["C", 0.0, 0.0, 0.4054], ["C", 0.1667, 0.3333, 0.4054], ["C", 0.3333, 0.6667, 0.4054], ["C", 0.3333, 0.1667, 0.4054], ["C", 0.5, 0.5, 0.4054], ["C", 0.6667, 0.8333, 0.4054], ["C", 0.5, 1.0, 0.4054], ["C", 0.6667, 0.3333, 0.4054], ["C", 0.8333, 0.6667, 0.4054], ["C", 0.8333, 0.1667, 0.4054], ["Si", 1.0, 0.5, 0.3655], ["Si", 0.1667, 0.8333, 0.3655], ["Si", 0.0, 0.0, 0.3655], ["Si", 0.1667, 0.3333, 0.3655], ["Si", 0.3333, 0.6667, 0.3655], ["Si", 0.3333, 0.1667, 0.3655], ["Si", 0.5, 0.5, 0.3655], ["Si", 0.6667, 0.8333, 0.3655], ["Si", 0.5, 1.0, 0.3655], ["Si", 0.6667, 0.3333, 0.3655], ["Si", 0.8333, 0.6667, 0.3655], ["Si", 0.8333, 0.1667, 0.3655], ["C", 0.1667, 0.6667, 0.3522], ["C", 0.3333, 0.0, 0.3522], ["C", 0.1667, 0.1667, 0.3522], ["C", 0.3333, 0.5, 0.3522], ["C", 0.5, 0.8333, 0.3522], ["C", 0.5, 0.3333, 0.3522], ["C", 0.6667, 0.6667, 0.3522], ["C", 0.8333, 0.0, 0.3522], ["C", 0.6667, 0.1667, 0.3522], ["C", 0.8333, 0.5, 0.3522], ["C", 0.0, 0.8333, 0.3522], ["C", 0.0, 0.3333, 0.3522], ["H", 0.1667, 0.6667, 0.3296], ["H", 0.3333, 0.0, 0.3296], ["H", 0.1667, 0.1667, 0.3296], ["H", 0.3333, 0.5, 0.3296], ["H", 0.5, 0.8333, 0.3296], ["H", 0.5, 0.3333, 0.3296], ["H", 0.6667, 0.6667, 0.3296], ["H", 0.8333, 0.0, 0.3296], ["H", 0.6667, 0.1667, 0.3296], ["H", 0.8333, 0.5, 0.3296], ["H", 0.0, 0.8333, 0.3296], ["H", 0.0, 0.3333, 0.3296], ["Si", 0.9971, 0.5043, 0.9988], ["Si", 0.1679, 0.8348, 0.9988], ["Si", 0.0057, 0.0006, 0.9967], ["Si", 0.1642, 0.3347, 0.9996], ["Si", 0.3355, 0.6707, 0.9985], ["Si", 0.3362, 0.1677, 0.005], ["Si", 0.4904, 0.4932, 1.0], ["Si", 0.668, 0.8395, 0.9995], ["Si", 0.5026, 0.0053, 0.001], ["Si", 0.6652, 0.3422, 0.0015], ["Si", 0.8247, 0.6674, 0.9963], ["Si", 0.8355, 0.172, 0.0006], ["C", 0.1677, 0.6684, 0.0123], ["C", 0.3338, 0.9988, 0.0141], ["C", 0.1667, 0.1687, 0.013], ["C", 0.3293, 0.5015, 0.013], ["C", 0.5005, 0.837, 0.0129], ["C", 0.4997, 0.3361, 0.0155], ["C", 0.6595, 0.6666, 0.0122], ["C", 0.8377, 0.0039, 0.0122], ["C", 0.6683, 0.1724, 0.0135], ["C", 0.833, 0.5059, 0.0129], ["C", 0.9987, 0.8329, 0.0116], ["C", 0.0001, 0.3375, 0.013], ["Si", 0.1666, 0.6668, 0.0524], ["Si", 0.333, 0.9993, 0.0537], ["Si", 0.1663, 0.1666, 0.0531], ["Si", 0.3325, 0.5006, 0.0528], ["Si", 0.4999, 0.8334, 0.0529], ["Si", 0.5001, 0.3342, 0.0544], ["Si", 0.6657, 0.6668, 0.0523], ["Si", 0.8346, 0.0003, 0.0525], ["Si", 0.6673, 0.1678, 0.0533], ["Si", 0.8339, 0.502, 0.0526], ["Si", 0.9992, 0.8328, 0.0518], ["Si", 0.0002, 0.3344, 0.0529], ["C", 0.1667, 0.5, 0.0662], ["C", 0.3333, 0.8333, 0.0662], ["C", 0.1667, 1.0, 0.0662], ["C", 0.3333, 0.3333, 0.0662], ["C", 0.5, 0.6667, 0.0662], ["C", 0.5, 0.1667, 0.0662], ["C", 0.6667, 0.5, 0.0662], ["C", 0.8333, 0.8333, 0.0662], ["C", 0.6667, 1.0, 0.0662], ["C", 0.8333, 0.3333, 0.0662], ["C", 0.0, 0.6667, 0.0662], ["C", 0.0, 0.1667, 0.0662], ["Si", 0.1667, 0.5, 0.1062], ["Si", 0.3333, 0.8333, 0.1062], ["Si", 0.1667, 1.0, 0.1062], ["Si", 0.3333, 0.3333, 0.1062], ["Si", 0.5, 0.6667, 0.1062], ["Si", 0.5, 0.1667, 0.1062], ["Si", 0.6667, 0.5, 0.1062], ["Si", 0.8333, 0.8333, 0.1062], ["Si", 0.6667, 1.0, 0.1062], ["Si", 0.8333, 0.3333, 0.1062], ["Si", 0.0, 0.6667, 0.1062], ["Si", 0.0, 0.1667, 0.1062], ["C", 0.1667, 0.6667, 0.1195], ["C", 0.3333, 0.0, 0.1195], ["C", 0.1667, 0.1667, 0.1195], ["C", 0.3333, 0.5, 0.1195], ["C", 0.5, 0.8333, 0.1195], ["C", 0.5, 0.3333, 0.1195], ["C", 0.6667, 0.6667, 0.1195], ["C", 0.8333, 0.0, 0.1195], ["C", 0.6667, 0.1667, 0.1195], ["C", 0.8333, 0.5, 0.1195], ["C", 0.0, 0.8333, 0.1195], ["C", 0.0, 0.3333, 0.1195], ["Si", 0.1667, 0.6667, 0.1593], ["Si", 0.3333, 0.0, 0.1593], ["Si", 0.1667, 0.1667, 0.1593], ["Si", 0.3333, 0.5, 0.1593], ["Si", 0.5, 0.8333, 0.1593], ["Si", 0.5, 0.3333, 0.1593], ["Si", 0.6667, 0.6667, 0.1593], ["Si", 0.8333, 0.0, 0.1593], ["Si", 0.6667, 0.1667, 0.1593], ["Si", 0.8333, 0.5, 0.1593], ["Si", 0.0, 0.8333, 0.1593], ["Si", 0.0, 0.3333, 0.1593], ["C", 1.0, 0.5, 0.1724], ["C", 0.1667, 0.8333, 0.1724], ["C", 0.0, 0.0, 0.1724], ["C", 0.1667, 0.3333, 0.1724], ["C", 0.3333, 0.6667, 0.1724], ["C", 0.3333, 0.1667, 0.1724], ["C", 0.5, 0.5, 0.1724], ["C", 0.6667, 0.8333, 0.1724], ["C", 0.5, 1.0, 0.1724], ["C", 0.6667, 0.3333, 0.1724], ["C", 0.8333, 0.6667, 0.1724], ["C", 0.8333, 0.1667, 0.1724], ["Si", 1.0, 0.5, 0.2124], ["Si", 0.1667, 0.8333, 0.2124], ["Si", 0.0, 0.0, 0.2124], ["Si", 0.1667, 0.3333, 0.2124], ["Si", 0.3333, 0.6667, 0.2124], ["Si", 0.3333, 0.1667, 0.2124], ["Si", 0.5, 0.5, 0.2124], ["Si", 0.6667, 0.8333, 0.2124], ["Si", 0.5, 1.0, 0.2124], ["Si", 0.6667, 0.3333, 0.2124], ["Si", 0.8333, 0.6667, 0.2124], ["Si", 0.8333, 0.1667, 0.2124], ["C", 0.1667, 0.6667, 0.2257], ["C", 0.3333, 0.0, 0.2257], ["C", 0.1667, 0.1667, 0.2257], ["C", 0.3333, 0.5, 0.2257], ["C", 0.5, 0.8333, 0.2257], ["C", 0.5, 0.3333, 0.2257], ["C", 0.6667, 0.6667, 0.2257], ["C", 0.8333, 0.0, 0.2257], ["C", 0.6667, 0.1667, 0.2257], ["C", 0.8333, 0.5, 0.2257], ["C", 0.0, 0.8333, 0.2257], ["C", 0.0, 0.3333, 0.2257], ["H", 0.1667, 0.6667, 0.2482], ["H", 0.3333, 0.0, 0.2482], ["H", 0.1667, 0.1667, 0.2482], ["H", 0.3333, 0.5, 0.2482], ["H", 0.5, 0.8333, 0.2482], ["H", 0.5, 0.3333, 0.2482], ["H", 0.6667, 0.6667, 0.2482], ["H", 0.8333, 0.0, 0.2482], ["H", 0.6667, 0.1667, 0.2482], ["H", 0.8333, 0.5, 0.2482], ["H", 0.0, 0.8333, 0.2482], ["H", 0.0, 0.3333, 0.2482], ["Sc", 0.7534, 0.6554, 0.7041], ["N", 0.0282, 0.012, 0.9607], ["La", 0.5936, 0.6528, 0.9368], ["O", 0.5902, 0.447, 0.6913], ["La", 0.6122, 0.3548, 0.8791], ["O", 0.2125, 0.0046, 0.9131], ["N", 0.1573, 0.3263, 0.7158], ["O", 0.3116, 0.1893, 0.6854], ["O", 0.6527, 0.843, 0.6128], ["O", 0.6445, 0.3447, 0.9674], ["O", 0.4779, 0.3265, 0.7555], ["O", 0.483, 0.9288, 0.8003], ["O", 0.295, 0.8058, 0.6704], ["O", 0.1973, 0.6088, 0.8344], ["O", 0.3115, 0.7564, 0.7454], ["La", 0.2376, 0.9896, 0.6419], ["La", 0.57, 0.837, 0.7154], ["O", 0.1587, 0.3254, 0.9649], ["O", 0.057, 0.7166, 0.7857], ["La", 0.4488, 0.2963, 0.8044], ["N", 0.084, 0.4923, 0.6123], ["La", 0.9921, 0.773, 0.9313], ["La", 0.5265, 0.2247, 0.7174], ["O", 0.5879, 0.1625, 0.9115], ["N", 0.3423, 0.3037, 0.8953], ["Sc", 0.6713, 0.2048, 0.9485], ["O", 0.7826, 0.6013, 0.7421], ["O", 0.4859, 0.5374, 0.6103], ["O", 0.9255, 0.72, 0.6777], ["La", 0.9164, 0.8382, 0.7695], ["Sc", 0.3613, 0.4138, 0.6977], ["Sc", 0.5684, 0.5493, 0.7581], ["La", 0.0793, 0.279, 0.6397], ["La", 0.7353, 0.9919, 0.8087], ["La", 0.0845, 0.082, 0.7118], ["N", 0.1569, 0.9297, 0.7381], ["N", 0.8528, 0.4658, 0.8626], ["O", 0.1986, 0.2747, 0.8358], ["O", 0.1891, 0.8457, 0.9647], ["O", 0.1536, 0.6939, 0.9109], ["O", 0.5927, 0.7726, 0.6717], ["Sc", 0.6558, 0.6409, 0.8194], ["Sc", 0.3884, 0.9799, 0.8307], ["O", 0.0314, 0.5119, 0.727], ["O", 0.3468, 0.6754, 0.9637], ["La", 0.6776, 0.1392, 0.6433], ["O", 0.1699, 0.4613, 0.8844], ["N", 0.7793, 0.8202, 0.9048], ["O", 0.4733, 0.9785, 0.6144], ["La", 0.9455, 0.3202, 0.8574], ["Sc", 0.332, 0.4315, 0.8659], ["La", 0.1604, 0.5042, 0.9346], ["La", 0.8715, 0.4592, 0.7702], ["O", 0.3201, 0.4657, 0.6596], ["O", 0.8703, 0.7986, 0.823], ["O", 0.577, 0.7684, 0.835], ["Sc", 0.2235, 0.5169, 0.7384], ["N", 0.6896, 0.3445, 0.6187], ["Sc", 0.0844, 0.2661, 0.7975], ["O", 0.5323, 0.4822, 0.8497], ["O", 0.9948, 0.5048, 0.9645], ["O", 0.8311, 0.1801, 0.9657], ["La", 0.4008, 0.7026, 0.64], ["O", 0.1639, 0.4527, 0.7774], ["N", 0.8014, 0.665, 0.9611], ["O", 0.7071, 0.4958, 0.7994], ["O", 0.6328, 0.1061, 0.6922], ["O", 0.7612, 0.0546, 0.8576], ["O", 0.8231, 0.6746, 0.6137], ["La", 0.8985, 0.2706, 0.7072], ["O", 0.8556, 0.1699, 0.612], ["O", 0.145, 0.7974, 0.6117], ["N", 0.3447, 0.1901, 0.6158], ["La", 0.9318, 0.5509, 0.6374], ["N", 0.4488, 0.7596, 0.8953], ["Sc", 0.2464, 0.8789, 0.7701], ["La", 0.2773, 0.2043, 0.9436], ["O", 0.8016, 0.855, 0.7195], ["O", 0.9072, 0.3495, 0.6631], ["La", 0.3658, 0.6663, 0.7993], ["La", 0.2101, 0.0824, 0.8694], ["Sc", 0.6471, 0.8491, 0.8745], ["O", 0.4587, 0.4551, 0.9665], ["O", 0.6708, 0.8566, 0.9648], ["La", 0.5107, 0.3917, 0.6411], ["O", 0.2261, 0.8623, 0.858], ["N", 0.4543, 0.5886, 0.7274], ["O", 0.7374, 0.2719, 0.7423], ["O", 0.6687, 0.7604, 0.7798], ["La", 0.8596, 0.02, 0.9346], ["La", 0.8283, 0.8655, 0.6459], ["La", 0.9929, 0.6787, 0.835], ["O", 0.9065, 0.2628, 0.81], ["La", 0.3758, 0.9006, 0.9263], ["O", 0.4567, 0.1707, 0.8489], ["La", 0.1351, 0.7444, 0.7073], ["Sc", 0.2506, 0.6811, 0.8748], ["N", 0.0237, 0.0159, 0.6173], ["O", 0.5108, 0.0223, 0.9665], ["O", 0.4516, 0.5081, 0.7954], ["O", 0.9432, 0.0947, 0.6734], ["O", 0.9688, 0.0764, 0.7787], ["O", 0.2839, 0.0269, 0.8027]]}, "structure_after_r2scan": {"lattice_angstrom": [[9.228, 5.328, 0.0], [-9.228, 5.328, 0.0], [0.0, 0.0, 47.427]], "sites_fractional": [["Si", 0.0189, 0.4986, 0.574], ["Si", 0.1563, 0.8243, 0.5773], ["Si", 0.0014, 0.9983, 0.5823], ["Si", 0.1628, 0.3537, 0.5754], ["Si", 0.3082, 0.6458, 0.5753], ["Si", 0.3328, 0.1745, 0.5816], ["Si", 0.4972, 0.508, 0.577], ["Si", 0.6621, 0.8349, 0.5802], ["Si", 0.4859, 0.992, 0.5803], ["Si", 0.6741, 0.3327, 0.582], ["Si", 0.8298, 0.6667, 0.5792], ["Si", 0.8402, 0.1658, 0.5767], ["C", 0.1649, 0.671, 0.5607], ["C", 0.3256, 0.0004, 0.5664], ["C", 0.1645, 0.1742, 0.5678], ["C", 0.3338, 0.4999, 0.5614], ["C", 0.4889, 0.8256, 0.5673], ["C", 0.5048, 0.3384, 0.5672], ["C", 0.6663, 0.6703, 0.5651], ["C", 0.8323, 0.9958, 0.5657], ["C", 0.6632, 0.1602, 0.5673], ["C", 0.8406, 0.5005, 0.5673], ["C", 0.9957, 0.8326, 0.5652], ["C", 0.9932, 0.3278, 0.5605], ["Si", 0.1666, 0.6681, 0.5227], ["Si", 0.3318, 0.0006, 0.5258], ["Si", 0.1659, 0.1686, 0.5261], ["Si", 0.3337, 0.4997, 0.523], ["Si", 0.4972, 0.8311, 0.5257], ["Si", 0.5012, 0.3339, 0.5262], ["Si", 0.6674, 0.6682, 0.5252], ["Si", 0.8333, 0.9983, 0.5256], ["Si", 0.6653, 0.1651, 0.526], ["Si", 0.8352, 0.5001, 0.5256], ["Si", 0.9988, 0.8337, 0.5254], ["Si", 0.9985, 0.3318, 0.5225], ["C", 0.1667, 0.5, 0.5116], ["C", 0.3333, 0.8333, 0.5116], ["C", 0.1667, 1.0, 0.5116], ["C", 0.3333, 0.3333, 0.5116], ["C", 0.5, 0.6667, 0.5116], ["C", 0.5, 0.1667, 0.5116], ["C", 0.6667, 0.5, 0.5116], ["C", 0.8333, 0.8333, 0.5116], ["C", 0.6667, 1.0, 0.5116], ["C", 0.8333, 0.3333, 0.5116], ["C", 0.0, 0.6667, 0.5116], ["C", 0.0, 0.1667, 0.5116], ["Si", 0.1667, 0.5, 0.4716], ["Si", 0.3333, 0.8333, 0.4716], ["Si", 0.1667, 1.0, 0.4716], ["Si", 0.3333, 0.3333, 0.4716], ["Si", 0.5, 0.6667, 0.4716], ["Si", 0.5, 0.1667, 0.4716], ["Si", 0.6667, 0.5, 0.4716], ["Si", 0.8333, 0.8333, 0.4716], ["Si", 0.6667, 1.0, 0.4716], ["Si", 0.8333, 0.3333, 0.4716], ["Si", 0.0, 0.6667, 0.4716], ["Si", 0.0, 0.1667, 0.4716], ["C", 0.1667, 0.6667, 0.4583], ["C", 0.3333, 0.0, 0.4583], ["C", 0.1667, 0.1667, 0.4583], ["C", 0.3333, 0.5, 0.4583], ["C", 0.5, 0.8333, 0.4583], ["C", 0.5, 0.3333, 0.4583], ["C", 0.6667, 0.6667, 0.4583], ["C", 0.8333, 0.0, 0.4583], ["C", 0.6667, 0.1667, 0.4583], ["C", 0.8333, 0.5, 0.4583], ["C", 0.0, 0.8333, 0.4583], ["C", 0.0, 0.3333, 0.4583], ["Si", 0.1667, 0.6667, 0.4185], ["Si", 0.3333, 0.0, 0.4185], ["Si", 0.1667, 0.1667, 0.4185], ["Si", 0.3333, 0.5, 0.4185], ["Si", 0.5, 0.8333, 0.4185], ["Si", 0.5, 0.3333, 0.4185], ["Si", 0.6667, 0.6667, 0.4185], ["Si", 0.8333, 0.0, 0.4185], ["Si", 0.6667, 0.1667, 0.4185], ["Si", 0.8333, 0.5, 0.4185], ["Si", 0.0, 0.8333, 0.4185], ["Si", 0.0, 0.3333, 0.4185], ["C", 1.0, 0.5, 0.4054], ["C", 0.1667, 0.8333, 0.4054], ["C", 0.0, 0.0, 0.4054], ["C", 0.1667, 0.3333, 0.4054], ["C", 0.3333, 0.6667, 0.4054], ["C", 0.3333, 0.1667, 0.4054], ["C", 0.5, 0.5, 0.4054], ["C", 0.6667, 0.8333, 0.4054], ["C", 0.5, 1.0, 0.4054], ["C", 0.6667, 0.3333, 0.4054], ["C", 0.8333, 0.6667, 0.4054], ["C", 0.8333, 0.1667, 0.4054], ["Si", 1.0, 0.5, 0.3655], ["Si", 0.1667, 0.8333, 0.3655], ["Si", 0.0, 0.0, 0.3655], ["Si", 0.1667, 0.3333, 0.3655], ["Si", 0.3333, 0.6667, 0.3655], ["Si", 0.3333, 0.1667, 0.3655], ["Si", 0.5, 0.5, 0.3655], ["Si", 0.6667, 0.8333, 0.3655], ["Si", 0.5, 1.0, 0.3655], ["Si", 0.6667, 0.3333, 0.3655], ["Si", 0.8333, 0.6667, 0.3655], ["Si", 0.8333, 0.1667, 0.3655], ["C", 0.1667, 0.6667, 0.3522], ["C", 0.3333, 0.0, 0.3522], ["C", 0.1667, 0.1667, 0.3522], ["C", 0.3333, 0.5, 0.3522], ["C", 0.5, 0.8333, 0.3522], ["C", 0.5, 0.3333, 0.3522], ["C", 0.6667, 0.6667, 0.3522], ["C", 0.8333, 0.0, 0.3522], ["C", 0.6667, 0.1667, 0.3522], ["C", 0.8333, 0.5, 0.3522], ["C", 0.0, 0.8333, 0.3522], ["C", 0.0, 0.3333, 0.3522], ["H", 0.1667, 0.6667, 0.3296], ["H", 0.3333, 0.0, 0.3296], ["H", 0.1667, 0.1667, 0.3296], ["H", 0.3333, 0.5, 0.3296], ["H", 0.5, 0.8333, 0.3296], ["H", 0.5, 0.3333, 0.3296], ["H", 0.6667, 0.6667, 0.3296], ["H", 0.8333, 0.0, 0.3296], ["H", 0.6667, 0.1667, 0.3296], ["H", 0.8333, 0.5, 0.3296], ["H", 0.0, 0.8333, 0.3296], ["H", 0.0, 0.3333, 0.3296], ["Si", 0.9982, 0.4994, 0.9983], ["Si", 0.1667, 0.8295, 0.9994], ["Si", 0.0051, 0.9951, 0.9965], ["Si", 0.1648, 0.3319, 0.9999], ["Si", 0.3334, 0.6661, 0.9985], ["Si", 0.334, 0.1654, 0.0101], ["Si", 0.4894, 0.4913, 0.9999], ["Si", 0.667, 0.8358, 0.9986], ["Si", 0.5029, 0.0027, 0.0012], ["Si", 0.6645, 0.3371, 0.001], ["Si", 0.8258, 0.6625, 0.9967], ["Si", 0.8371, 0.1677, 0.0004], ["C", 0.1667, 0.6644, 0.0127], ["C", 0.3333, 0.9976, 0.014], ["C", 0.1657, 0.1648, 0.0132], ["C", 0.3294, 0.4988, 0.0132], ["C", 0.4997, 0.834, 0.0125], ["C", 0.4994, 0.3335, 0.0153], ["C", 0.6599, 0.6639, 0.0118], ["C", 0.8372, 0.9995, 0.0119], ["C", 0.6691, 0.1693, 0.0134], ["C", 0.8326, 0.5006, 0.0126], ["C", 0.9986, 0.8292, 0.0119], ["C", 0.0004, 0.3337, 0.0131], ["Si", 0.1659, 0.6654, 0.0524], ["Si", 0.333, 0.9984, 0.0543], ["Si", 0.1652, 0.166, 0.0538], ["Si", 0.3324, 0.5007, 0.0528], ["Si", 0.5002, 0.8329, 0.0526], ["Si", 0.5009, 0.3346, 0.0547], ["Si", 0.6653, 0.6666, 0.052], ["Si", 0.8342, 0.9991, 0.0522], ["Si", 0.6682, 0.1674, 0.0531], ["Si", 0.8341, 0.5007, 0.0524], ["Si", 0.9985, 0.8316, 0.0519], ["Si", 0.0003, 0.3342, 0.0527], ["C", 0.1667, 0.5, 0.0662], ["C", 0.3333, 0.8333, 0.0662], ["C", 0.1667, 1.0, 0.0662], ["C", 0.3333, 0.3333, 0.0662], ["C", 0.5, 0.6667, 0.0662], ["C", 0.5, 0.1667, 0.0662], ["C", 0.6667, 0.5, 0.0662], ["C", 0.8333, 0.8333, 0.0662], ["C", 0.6667, 1.0, 0.0662], ["C", 0.8333, 0.3333, 0.0662], ["C", 0.0, 0.6667, 0.0662], ["C", 0.0, 0.1667, 0.0662], ["Si", 0.1667, 0.5, 0.1062], ["Si", 0.3333, 0.8333, 0.1062], ["Si", 0.1667, 1.0, 0.1062], ["Si", 0.3333, 0.3333, 0.1062], ["Si", 0.5, 0.6667, 0.1062], ["Si", 0.5, 0.1667, 0.1062], ["Si", 0.6667, 0.5, 0.1062], ["Si", 0.8333, 0.8333, 0.1062], ["Si", 0.6667, 1.0, 0.1062], ["Si", 0.8333, 0.3333, 0.1062], ["Si", 0.0, 0.6667, 0.1062], ["Si", 0.0, 0.1667, 0.1062], ["C", 0.1667, 0.6667, 0.1195], ["C", 0.3333, 0.0, 0.1195], ["C", 0.1667, 0.1667, 0.1195], ["C", 0.3333, 0.5, 0.1195], ["C", 0.5, 0.8333, 0.1195], ["C", 0.5, 0.3333, 0.1195], ["C", 0.6667, 0.6667, 0.1195], ["C", 0.8333, 0.0, 0.1195], ["C", 0.6667, 0.1667, 0.1195], ["C", 0.8333, 0.5, 0.1195], ["C", 0.0, 0.8333, 0.1195], ["C", 0.0, 0.3333, 0.1195], ["Si", 0.1667, 0.6667, 0.1593], ["Si", 0.3333, 0.0, 0.1593], ["Si", 0.1667, 0.1667, 0.1593], ["Si", 0.3333, 0.5, 0.1593], ["Si", 0.5, 0.8333, 0.1593], ["Si", 0.5, 0.3333, 0.1593], ["Si", 0.6667, 0.6667, 0.1593], ["Si", 0.8333, 0.0, 0.1593], ["Si", 0.6667, 0.1667, 0.1593], ["Si", 0.8333, 0.5, 0.1593], ["Si", 0.0, 0.8333, 0.1593], ["Si", 0.0, 0.3333, 0.1593], ["C", 1.0, 0.5, 0.1724], ["C", 0.1667, 0.8333, 0.1724], ["C", 0.0, 0.0, 0.1724], ["C", 0.1667, 0.3333, 0.1724], ["C", 0.3333, 0.6667, 0.1724], ["C", 0.3333, 0.1667, 0.1724], ["C", 0.5, 0.5, 0.1724], ["C", 0.6667, 0.8333, 0.1724], ["C", 0.5, 1.0, 0.1724], ["C", 0.6667, 0.3333, 0.1724], ["C", 0.8333, 0.6667, 0.1724], ["C", 0.8333, 0.1667, 0.1724], ["Si", 1.0, 0.5, 0.2124], ["Si", 0.1667, 0.8333, 0.2124], ["Si", 0.0, 0.0, 0.2124], ["Si", 0.1667, 0.3333, 0.2124], ["Si", 0.3333, 0.6667, 0.2124], ["Si", 0.3333, 0.1667, 0.2124], ["Si", 0.5, 0.5, 0.2124], ["Si", 0.6667, 0.8333, 0.2124], ["Si", 0.5, 1.0, 0.2124], ["Si", 0.6667, 0.3333, 0.2124], ["Si", 0.8333, 0.6667, 0.2124], ["Si", 0.8333, 0.1667, 0.2124], ["C", 0.1667, 0.6667, 0.2257], ["C", 0.3333, 0.0, 0.2257], ["C", 0.1667, 0.1667, 0.2257], ["C", 0.3333, 0.5, 0.2257], ["C", 0.5, 0.8333, 0.2257], ["C", 0.5, 0.3333, 0.2257], ["C", 0.6667, 0.6667, 0.2257], ["C", 0.8333, 0.0, 0.2257], ["C", 0.6667, 0.1667, 0.2257], ["C", 0.8333, 0.5, 0.2257], ["C", 0.0, 0.8333, 0.2257], ["C", 0.0, 0.3333, 0.2257], ["H", 0.1667, 0.6667, 0.2482], ["H", 0.3333, 0.0, 0.2482], ["H", 0.1667, 0.1667, 0.2482], ["H", 0.3333, 0.5, 0.2482], ["H", 0.5, 0.8333, 0.2482], ["H", 0.5, 0.3333, 0.2482], ["H", 0.6667, 0.6667, 0.2482], ["H", 0.8333, 0.0, 0.2482], ["H", 0.6667, 0.1667, 0.2482], ["H", 0.8333, 0.5, 0.2482], ["H", 0.0, 0.8333, 0.2482], ["H", 0.0, 0.3333, 0.2482], ["Sc", 0.7052, 0.599, 0.7019], ["N", 0.0328, 0.0044, 0.9608], ["La", 0.6081, 0.6401, 0.9368], ["O", 0.5522, 0.3854, 0.6902], ["La", 0.6083, 0.2979, 0.8745], ["O", 0.2384, 0.9875, 0.9149], ["N", 0.1314, 0.2794, 0.7159], ["O", 0.2671, 0.1267, 0.686], ["O", 0.6558, 0.8473, 0.615], ["O", 0.6362, 0.3321, 0.967], ["O", 0.429, 0.2555, 0.7548], ["O", 0.4912, 0.897, 0.801], ["O", 0.2407, 0.73, 0.6672], ["O", 0.2397, 0.6586, 0.831], ["O", 0.3, 0.7057, 0.7461], ["La", 0.251, 0.9728, 0.6416], ["La", 0.5519, 0.7742, 0.7232], ["O", 0.1609, 0.3156, 0.9657], ["O", 0.0161, 0.648, 0.7832], ["La", 0.4102, 0.2249, 0.804], ["N", 0.1539, 0.4981, 0.6019], ["La", 0.0021, 0.7579, 0.9328], ["La", 0.4995, 0.1677, 0.7161], ["O", 0.6124, 0.1458, 0.9111], ["N", 0.2872, 0.2648, 0.8993], ["Sc", 0.6766, 0.197, 0.9491], ["O", 0.7417, 0.538, 0.7395], ["O", 0.477, 0.5337, 0.6105], ["O", 0.878, 0.6515, 0.6752], ["La", 0.8798, 0.7694, 0.7671], ["Sc", 0.3352, 0.3549, 0.698], ["Sc", 0.5402, 0.4761, 0.759], ["La", 0.0848, 0.2233, 0.6414], ["La", 0.7243, 0.939, 0.8082], ["La", 0.0526, 0.0324, 0.7167], ["N", 0.1212, 0.8615, 0.7359], ["N", 0.8384, 0.4166, 0.8558], ["O", 0.1756, 0.2285, 0.8349], ["O", 0.1923, 0.8408, 0.9658], ["O", 0.1561, 0.6711, 0.9121], ["O", 0.5857, 0.6997, 0.6758], ["Sc", 0.6252, 0.5737, 0.82], ["Sc", 0.3537, 0.905, 0.8295], ["O", 0.0047, 0.4598, 0.7288], ["O", 0.3407, 0.665, 0.9637], ["La", 0.6889, 0.1243, 0.6388], ["O", 0.1594, 0.4413, 0.8789], ["N", 0.7928, 0.8094, 0.9044], ["O", 0.4648, 0.9782, 0.6151], ["La", 0.9293, 0.2642, 0.8557], ["Sc", 0.3084, 0.3844, 0.8651], ["La", 0.1644, 0.4821, 0.9339], ["La", 0.8439, 0.3908, 0.7714], ["O", 0.3105, 0.4231, 0.6602], ["O", 0.8378, 0.738, 0.8188], ["O", 0.5708, 0.7178, 0.8355], ["Sc", 0.1978, 0.4662, 0.7387], ["N", 0.6984, 0.3375, 0.618], ["Sc", 0.0713, 0.2168, 0.7948], ["O", 0.5111, 0.4265, 0.8517], ["O", 0.0006, 0.4973, 0.964], ["O", 0.8349, 0.1719, 0.9655], ["La", 0.3958, 0.6603, 0.6445], ["O", 0.1453, 0.4108, 0.7782], ["N", 0.8069, 0.6572, 0.9615], ["O", 0.6621, 0.4275, 0.7954], ["O", 0.6119, 0.0887, 0.6847], ["O", 0.7553, 0.013, 0.8566], ["O", 0.8152, 0.6562, 0.6137], ["La", 0.8769, 0.2322, 0.7043], ["O", 0.8885, 0.1914, 0.61], ["O", 0.137, 0.7788, 0.6108], ["N", 0.3362, 0.1844, 0.6176], ["La", 0.9385, 0.5369, 0.6356], ["N", 0.4464, 0.7364, 0.895], ["Sc", 0.208, 0.8106, 0.7677], ["La", 0.2873, 0.189, 0.9441], ["O", 0.7881, 0.8075, 0.7204], ["O", 0.9191, 0.3459, 0.6618], ["La", 0.3693, 0.6322, 0.7958], ["La", 0.1884, 0.0349, 0.8719], ["Sc", 0.643, 0.813, 0.874], ["O", 0.4588, 0.4501, 0.9665], ["O", 0.6693, 0.8491, 0.9638], ["La", 0.5218, 0.3867, 0.6392], ["O", 0.1874, 0.8237, 0.8609], ["N", 0.4312, 0.5293, 0.7284], ["O", 0.7102, 0.2095, 0.741], ["O", 0.6275, 0.7059, 0.7758], ["La", 0.8681, 0.0125, 0.9334], ["La", 0.8186, 0.8321, 0.6472], ["La", 0.9826, 0.6452, 0.8333], ["O", 0.8923, 0.2086, 0.8078], ["La", 0.3821, 0.8751, 0.9281], ["O", 0.4261, 0.1056, 0.8475], ["La", 0.0848, 0.6768, 0.7048], ["Sc", 0.2479, 0.6593, 0.8749], ["N", 0.0127, 0.9937, 0.6183], ["O", 0.5086, 0.0214, 0.9668], ["O", 0.4235, 0.4465, 0.797], ["O", 0.9165, 0.0574, 0.6734], ["O", 0.9654, 0.0289, 0.774], ["O", 0.2528, 0.9527, 0.8005]]}, "definitions": "The barrier for holes is the channel's valence edge less the insulator's, and that for electrons is the insulator's conduction edge less the channel's. By our own rule, the glass's valence edge passes over one filled level for every 20 anions, which in oxides usually puts it 0.2 to 0.7 eV under the highest, and with nitrogen can put it further. Its conduction edge passes over up to as many empty levels that are spread over fewer than ten atoms.", "run_times": ["r²SCAN and HSE06 on the channel's crystal (8 atoms): 8 s on 16 vCPUs (Intel Xeon).", "melt, quench and vibrations of the glass with PET-MAD, 6 runs (95 atoms): 594 to 1,835 s each on 4 vCPUs (AMD EPYC, Intel Xeon).", "r²SCAN relaxation of the glass in the DFT code, 6 runs (95 atoms): 384 to 1,148 s each on 16 vCPUs (Intel Xeon).", "levels of the glass in the DFT code, once with HSE06 and twice with dielectric-dependent PBE0, 6 runs (95 atoms): 436 to 797 s each on 16 vCPUs (Intel Xeon).", "melt and quench of the insulator on the channel with PET-MAD, 10 runs (271 atoms): 497 to 1,590 s each on 16 vCPUs (AMD EPYC, Intel Xeon).", "r²SCAN relaxation of the stack in the DFT code, 10 runs (367 atoms): 360 to 826 s each on 16 vCPUs (Intel Xeon)."]}